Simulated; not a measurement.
{"material": "Na on AlN(0001)", "family": "contacts to nitride semiconductors", "design": {"semiconductor": "AlN", "face": "(0001)", "contact": "Na"}, "name": "Na on AlN(0001)", "semiconductor": "AlN", "semiconductor_face": "(0001)", "contact": "Na", "contact_structure": "bcc", "contact_space_group": "Im-3m", "spin": "none, so any magnetic order is left out", "terminating_element": null, "segregated_element": null, "method": "Periodic cells of alternating semiconductor and contact, each with two interfaces and its own orientation of the contact, which takes the strain. The learned potential PET-MAD chose each cell's endings and arrangement. Our DFT code then relaxed all but the semiconductor's middle in r²SCAN (PAW, 480 eV). A barrier joins r²SCAN's Fermi level to the bulk's HSE06 band edges through the electrostatic potential in that middle, with spin–orbit coupling in the valence edge. It is the named face's, and the interface energy is the mean of that face's and the opposite one's. The interface energy is against the bulk semiconductor and the strained contact, whose strain energy is the learned potential's, at the chemical potentials given, and against the pure element for any added atoms. A relaxation has settled once its forces are under 0.12 eV/Å and the next step promises under 0.03 eV, or once they are under 0.35 eV/Å and two steps have gained under 0.03 eV.", "check_against_measurements": {"summary": "This method failed its comparison with measurements on such contacts. Against published electron barriers of 13 contacts on GaN and AlN, it was 1.16 eV off (root mean square), though studies of n-type and p-type layers differ by more than that among themselves. Within one study, the difference between two contacts was 1.00 eV off, which is worse than the 0.42 eV of predicting none. AlGaN₂, BN, most compounds and interface energies are unchecked. That comparison came before the search was made to favour stoichiometric faces, and a rerun of most of its cases was still worse than predicting none. The calculated gaps of GaN and AlN are 3.15 and 5.61 eV, against a measured 3.43 (Liu et al., MRS Proceedings) and 6.02 (Physical Review B 82, 075208, 2010). So these values are this method's, and aren't known to be a real contact's.", "properties": {}}, "notes": ["on this polar face the barrier is rough, as the potential's slope in the semiconductor's middle is followed in a straight line to the face", "every interface is clean and at 0 K; the search lets the outer 3 to 4 Å of each crystal mix, which for a reactive metal can take up most or all of the contact, as that may be only 11 Å thick", "the search is short and can miss the lowest arrangement, and the barriers have no image lowering or band bending", "the k-mesh is shifted to leave out the zone's centre, so states at a band's very edge aren't sampled; a negative barrier means that the Fermi level lies in the band, and its size is rough", "VASP supplied the band edges' small steps from the k-mesh to the true extrema, and the spin–orbit shift", "the search could add or remove outer atoms, so the element that meets the contact needn't be the one that usually ends this face"], "electron_barrier_eV": 1.77, "hole_barrier_eV": 3.84, "hse06_band_gap_eV": 5.61, "interface_energy_J_per_m2": 1.66, "values_are": "means over the cells", "cells_without_a_result": 0, "barrier_standard_error_eV": 0.16, "barrier_standard_error_is": "from the 0.27 eV by which such a contact's cells usually scatter", "chemical_potentials_against_the_elements_eV": {"Al": -1.63, "N": -1.63, "Na": 0.0}, "cells": [{"contact_face": "(110)", "contact_strains_percent": [4.0, 1.9], "area_angstrom2": 66.8, "formula": "Al70N72Na22", "electron_barrier_eV": 1.75, "hole_barrier_eV": 3.86, "interface_energy_J_per_m2": 1.64, "rough_electron_barrier_at_the_opposite_face_eV": 3.85, "k_mesh": [4, 4, 1], "largest_force_eV_per_angstrom": 0.098, "relaxation_settled": true, "thickest_mixed_layer_angstrom": 0.0, "contact_atoms": 22, "contact_atoms_over_3.6_angstrom_from_the_semiconductors": 10, "structure_from_the_learned_potential": {"lattice_angstrom": [[-6.212, 0.0, 0.0], [3.106, -10.759, 0.0], [-2.007, 4.631, 33.465]], "species": ["Na", "Na", "Na", "Na", "Na", "Na", "Na", "Na", "N", "N", "N", "N", "N", "N", "N", "N", "Al", "Al", "Al", "Al", "Al", "Al", "Al", "Al", "N", "N", "N", "N", "N", "N", "N", "N", "Al", "Al", "Al", "Al", "Al", "Al", "Al", "Al", "N", "N", "N", "N", "N", "N", "N", "N", "Al", "Al", "Al", "Al", "Al", "Al", "Al", "Al", "N", "N", "N", "N", "N", "N", "N", "N", "Al", "Al", "Al", "Al", "Al", "Al", "Al", "Al", "N", "N", "N", "N", "N", "N", "N", "N", "Al", "Al", "Al", "Al", "Al", "Al", "Al", "Al", "N", "N", "N", "N", "N", "N", "N", "N", "Al", "Al", "Al", "Al", "Al", "Al", "Al", "Al", "N", "N", "N", "N", "N", "N", "N", "N", "Al", "Al", "Al", "Al", "Al", "Al", "Al", "Al", "N", "N", "N", "N", "N", "N", "N", "N", "Al", "Al", "Al", "Al", "Al", "Al", "Al", "Al", "N", "N", "N", "N", "N", "N", "N", "N", "Al", "Al", "Al", "Al", "Al", "Al", "Na", "Na", "Na", "Na", "Na", "Na", "Na", "Na", "Na", "Na", "Na", "Na", "Na", "Na"], "cartesian_positions_angstrom": [[-3.102, -7.166, -11.943], [-1.554, -4.487, -11.94], [-3.102, -1.811, -11.936], [-1.56, -9.851, -11.922], [1.548, -9.886, -11.924], [-4.676, -4.485, -11.922], [0.015, -7.189, -11.928], [0.019, -1.783, -11.924], [-3.109, -5.383, -10.303], [-1.553, -2.693, -10.303], [1.552, -8.073, -10.302], [-1.553, -8.072, -10.302], [-0.002, -5.384, -10.303], [-3.108, -0.004, -10.299], [-6.213, -0.004, -10.296], [-4.66, -2.694, -10.301], [-3.107, -8.968, -9.655], [-1.554, -6.279, -9.658], [-3.106, -3.59, -9.656], [-1.554, -0.901, -9.654], [-0.0, -8.97, -9.653], [-0.002, -3.59, -9.655], [1.552, -6.28, -9.655], [-4.659, -0.9, -9.654], [-1.553, -0.899, -7.751], [-0.0, -3.588, -7.752], [0.0, -8.968, -7.751], [-3.106, -3.587, -7.753], [-3.106, -8.967, -7.752], [1.553, -6.278, -7.752], [-1.553, -6.277, -7.753], [-4.659, -0.898, -7.751], [-3.106, -10.761, -7.173], [-1.553, -2.691, -7.172], [-0.0, -5.381, -7.173], [-1.553, -8.07, -7.173], [-3.106, -5.38, -7.173], [-4.659, -2.691, -7.172], [1.553, -8.07, -7.172], [-0.0, -10.761, -7.172], [-1.553, -8.07, -5.27], [-3.106, -5.381, -5.27], [-4.659, -2.691, -5.269], [1.553, -8.07, -5.27], [-0.0, -5.381, -5.27], [-1.553, -2.691, -5.269], [-3.106, -0.001, -5.269], [0.0, -0.0, -5.27], [-3.106, -8.967, -4.683], [1.553, -6.277, -4.683], [-0.0, -3.588, -4.683], [-0.0, -8.967, -4.683], [-1.553, -6.277, -4.683], [-3.106, -3.588, -4.683], [-4.659, -0.898, -4.684], [-1.553, -0.898, -4.683], [-3.106, -8.966, -2.781], [1.553, -6.276, -2.781], [0.0, -3.586, -2.781], [0.0, -8.966, -2.781], [-1.553, -6.276, -2.781], [-3.106, -3.586, -2.781], [-4.659, -0.897, -2.781], [-1.553, -0.897, -2.781], [-1.553, -8.069, -2.193], [-3.106, -5.38, -2.193], [-4.659, -2.69, -2.193], [1.553, -8.069, -2.193], [0.0, -5.38, -2.193], [-1.553, -2.69, -2.193], [-3.106, 0.0, -2.193], [0.0, 0.0, -2.193], [-1.553, -8.069, -0.294], [-3.106, -5.38, -0.294], [-4.659, -2.69, -0.294], [1.553, -8.069, -0.294], [0.0, -5.38, -0.294], [-1.553, -2.69, -0.294], [-3.106, 0.0, -0.294], [0.0, 0.0, -0.294], [-3.106, -8.966, 0.294], [1.553, -6.276, 0.294], [0.0, -3.586, 0.294], [0.0, -8.966, 0.294], [-1.553, -6.276, 0.294], [-3.106, -3.586, 0.294], [-4.659, -0.897, 0.294], [-1.553, -0.897, 0.294], [-3.106, -8.966, 2.193], [1.553, -6.276, 2.193], [0.0, -3.586, 2.193], [0.0, -8.966, 2.193], [-1.553, -6.276, 2.193], [-3.106, -3.586, 2.193], [-4.659, -0.897, 2.193], [-1.553, -0.897, 2.193], [-1.553, -8.069, 2.781], [-3.106, -5.38, 2.781], [-4.659, -2.69, 2.781], [1.553, -8.069, 2.781], [0.0, -5.38, 2.781], [-1.553, -2.69, 2.781], [-3.106, 0.0, 2.781], [0.0, 0.0, 2.781], [-1.556, -8.067, 4.693], [-3.106, -5.379, 4.728], [-4.655, -2.688, 4.695], [1.557, -8.067, 4.693], [-0.0, -5.385, 4.69], [-1.558, -2.688, 4.695], [-3.106, -0.004, 4.689], [0.0, 0.002, 4.716], [-3.106, -8.954, 5.259], [1.541, -6.282, 5.26], [-0.0, -3.588, 5.236], [-0.0, -8.967, 5.236], [-1.541, -6.282, 5.26], [-3.106, -3.575, 5.265], [-4.65, -0.899, 5.252], [-1.562, -0.9, 5.252], [0.001, -3.584, 7.125], [0.002, -8.972, 7.122], [-4.651, -0.897, 7.192], [-1.557, -0.897, 7.192], [-3.105, -8.956, 7.204], [-3.105, -3.579, 7.224], [1.534, -6.279, 7.205], [-1.532, -6.28, 7.207], [-3.105, -5.395, 7.622], [0.001, -0.001, 7.621], [-4.709, -2.701, 7.752], [-1.501, -2.701, 7.754], [1.503, -8.096, 7.761], [-1.5, -8.097, 7.762], [0.001, -5.321, 7.771], [0.002, -10.714, 7.756], [0.002, -0.007, 9.659], [-4.643, -2.674, 9.644], [-1.571, -2.674, 9.646], [-3.105, -0.018, 9.641], [1.604, -8.048, 9.645], [-1.604, -8.051, 9.647], [-3.105, -5.357, 9.648], [-0.001, -5.459, 9.661], [-3.107, -3.544, 9.74], [-1.547, -6.3, 9.808], [1.547, -6.297, 9.81], [-3.106, -8.942, 9.799], [-1.587, -0.914, 9.848], [-4.621, -0.916, 9.842], [0.002, -8.939, 10.984], [-0.001, -3.605, 10.991], [-3.041, -1.948, 12.773], [-6.156, 0.027, 12.89], [0.379, -6.292, 14.881], [0.268, -10.335, 15.179], [0.309, -2.331, 15.217], [-2.719, -8.216, 15.247], [-2.71, -4.367, 15.263], [-2.738, -10.595, 18.036], [-2.784, -1.975, 18.031], [0.355, -4.258, 18.113], [-2.76, -6.327, 18.189], [0.33, -8.368, 18.07]]}, "structure_relaxed_in_r2scan": {"lattice_angstrom": [[-6.212, 0.0, 0.0], [3.106, -10.759, 0.0], [-2.035, 4.567, 33.398]], "species": ["Na", "Na", "Na", "Na", "Na", "Na", "Na", "Na", "N", "N", "N", "N", "N", "N", "N", "N", "Al", "Al", "Al", "Al", "Al", "Al", "Al", "Al", "N", "N", "N", "N", "N", "N", "N", "N", "Al", "Al", "Al", "Al", "Al", "Al", "Al", "Al", "N", "N", "N", "N", "N", "N", "N", "N", "Al", "Al", "Al", "Al", "Al", "Al", "Al", "Al", "N", "N", "N", "N", "N", "N", "N", "N", "Al", "Al", "Al", "Al", "Al", "Al", "Al", "Al", "N", "N", "N", "N", "N", "N", "N", "N", "Al", "Al", "Al", "Al", "Al", "Al", "Al", "Al", "N", "N", "N", "N", "N", "N", "N", "N", "Al", "Al", "Al", "Al", "Al", "Al", "Al", "Al", "N", "N", "N", "N", "N", "N", "N", "N", "Al", "Al", "Al", "Al", "Al", "Al", "Al", "Al", "N", "N", "N", "N", "N", "N", "N", "N", "Al", "Al", "Al", "Al", "Al", "Al", "Al", "Al", "N", "N", "N", "N", "N", "N", "N", "N", "Al", "Al", "Al", "Al", "Al", "Al", "Na", "Na", "Na", "Na", "Na", "Na", "Na", "Na", "Na", "Na", "Na", "Na", "Na", "Na"], "cartesian_positions_angstrom": [[-3.103, -7.162, -11.977], [-1.551, -4.478, -11.983], [-3.101, -1.803, -11.974], [-1.564, -9.844, -11.953], [1.548, -9.879, -11.958], [-4.673, -4.479, -11.958], [0.01, -7.187, -11.96], [0.016, -1.778, -11.952], [-3.106, -5.376, -10.298], [-1.552, -2.687, -10.294], [1.553, -8.068, -10.294], [-1.553, -8.066, -10.292], [-0.0, -5.377, -10.296], [-3.107, 0.002, -10.293], [-6.212, 0.003, -10.287], [-4.658, -2.687, -10.292], [-3.107, -8.962, -9.659], [-1.553, -6.273, -9.664], [-3.105, -3.585, -9.662], [-1.553, -0.896, -9.658], [-0.0, -8.964, -9.658], [-0.001, -3.585, -9.661], [1.554, -6.274, -9.662], [-4.658, -0.895, -9.658], [-1.554, -0.897, -7.752], [-0.0, -3.587, -7.754], [-0.0, -8.967, -7.752], [-3.106, -3.588, -7.754], [-3.106, -8.966, -7.752], [1.553, -6.277, -7.755], [-1.553, -6.276, -7.755], [-4.659, -0.897, -7.752], [-3.106, -10.759, -7.176], [-1.553, -2.69, -7.176], [-0.0, -5.38, -7.177], [-1.553, -8.068, -7.176], [-3.106, -5.38, -7.177], [-4.659, -2.69, -7.176], [1.553, -8.069, -7.175], [-0.0, -10.759, -7.174], [-1.553, -8.068, -5.266], [-3.106, -5.378, -5.266], [-4.659, -2.689, -5.266], [1.553, -8.068, -5.266], [-0.0, -5.379, -5.266], [-1.553, -2.689, -5.266], [-3.106, 0.001, -5.265], [-0.0, 0.001, -5.266], [-3.106, -8.966, -4.689], [1.553, -6.276, -4.689], [-0.0, -3.586, -4.69], [-0.0, -8.965, -4.689], [-1.553, -6.276, -4.689], [-3.106, -3.586, -4.689], [-4.659, -0.896, -4.689], [-1.553, -0.896, -4.689], [-3.106, -8.966, -2.781], [1.553, -6.276, -2.781], [0.0, -3.586, -2.781], [0.0, -8.966, -2.781], [-1.553, -6.276, -2.781], [-3.106, -3.586, -2.781], [-4.659, -0.897, -2.781], [-1.553, -0.897, -2.781], [-1.553, -8.069, -2.193], [-3.106, -5.38, -2.193], [-4.659, -2.69, -2.193], [1.553, -8.069, -2.193], [0.0, -5.38, -2.193], [-1.553, -2.69, -2.193], [-3.106, 0.0, -2.193], [0.0, 0.0, -2.193], [-1.553, -8.069, -0.294], [-3.106, -5.38, -0.294], [-4.659, -2.69, -0.294], [1.553, -8.069, -0.294], [0.0, -5.38, -0.294], [-1.553, -2.69, -0.294], [-3.106, 0.0, -0.294], [0.0, 0.0, -0.294], [-3.106, -8.966, 0.294], [1.553, -6.276, 0.294], [0.0, -3.586, 0.294], [0.0, -8.966, 0.294], [-1.553, -6.276, 0.294], [-3.106, -3.586, 0.294], [-4.659, -0.897, 0.294], [-1.553, -0.897, 0.294], [-3.106, -8.966, 2.193], [1.553, -6.276, 2.193], [0.0, -3.586, 2.193], [0.0, -8.966, 2.193], [-1.553, -6.276, 2.193], [-3.106, -3.586, 2.193], [-4.659, -0.897, 2.193], [-1.553, -0.897, 2.193], [-1.553, -8.069, 2.781], [-3.106, -5.38, 2.781], [-4.659, -2.69, 2.781], [1.553, -8.069, 2.781], [0.0, -5.38, 2.781], [-1.553, -2.69, 2.781], [-3.106, 0.0, 2.781], [0.0, 0.0, 2.781], [-1.553, -8.066, 4.689], [-3.105, -5.381, 4.714], [-4.654, -2.689, 4.686], [1.555, -8.066, 4.689], [0.001, -5.383, 4.689], [-1.556, -2.689, 4.685], [-3.105, -0.003, 4.681], [0.001, 0.003, 4.696], [-3.105, -8.959, 5.269], [1.544, -6.282, 5.274], [0.001, -3.585, 5.251], [0.001, -8.971, 5.256], [-1.542, -6.282, 5.275], [-3.105, -3.577, 5.273], [-4.652, -0.898, 5.263], [-1.557, -0.898, 5.261], [0.001, -3.584, 7.134], [0.002, -8.976, 7.141], [-4.654, -0.898, 7.173], [-1.554, -0.898, 7.17], [-3.105, -8.967, 7.186], [-3.104, -3.583, 7.202], [1.542, -6.28, 7.204], [-1.539, -6.28, 7.204], [-3.105, -5.384, 7.666], [0.0, -0.009, 7.675], [-4.698, -2.693, 7.778], [-1.511, -2.69, 7.781], [1.518, -8.104, 7.79], [-1.515, -8.105, 7.79], [0.002, -5.327, 7.788], [0.004, -10.736, 7.789], [0.002, -0.013, 9.646], [-4.632, -2.664, 9.647], [-1.576, -2.661, 9.649], [-3.101, -0.05, 9.652], [1.623, -8.053, 9.66], [-1.618, -8.054, 9.66], [-3.104, -5.348, 9.657], [0.002, -5.47, 9.667], [-3.103, -3.528, 9.873], [-1.547, -6.303, 9.881], [1.551, -6.303, 9.882], [-3.104, -8.964, 9.957], [-1.579, -0.913, 10.023], [-4.626, -0.913, 9.995], [0.003, -8.97, 11.032], [0.001, -3.588, 11.035], [-3.049, -1.952, 12.978], [-6.171, 0.059, 13.032], [0.372, -6.261, 14.854], [0.244, -10.281, 15.222], [0.276, -2.334, 15.268], [-2.748, -8.144, 15.2], [-2.737, -4.41, 15.258], [-2.765, -10.537, 17.916], [-2.802, -1.981, 17.94], [0.35, -4.332, 18.068], [-2.767, -6.316, 18.161], [0.31, -8.272, 18.029]]}}, {"contact_face": "(211)", "contact_strains_percent": [4.0, -1.9], "area_angstrom2": 66.8, "formula": "Al70N72Na23", "electron_barrier_eV": 1.77, "hole_barrier_eV": 3.84, "interface_energy_J_per_m2": 1.67, "rough_electron_barrier_at_the_opposite_face_eV": 3.81, "k_mesh": [4, 4, 1], "largest_force_eV_per_angstrom": 0.102, "relaxation_settled": true, "thickest_mixed_layer_angstrom": 0.0, "contact_atoms": 23, "contact_atoms_over_3.6_angstrom_from_the_semiconductors": 12, "structure_from_the_learned_potential": {"lattice_angstrom": [[6.212, 0.0, 0.0], [0.0, 10.759, 0.0], [1.374, 2.696, 33.561]], "species": ["Na", "Na", "Na", "Na", "Na", "Na", "Na", "N", "N", "N", "N", "N", "N", "N", "N", "Al", "Al", "Al", "Al", "Al", "Al", "Al", "Al", "N", "N", "N", "N", "N", "N", "N", "N", "Al", "Al", "Al", "Al", "Al", "Al", "Al", "Al", "N", "N", "N", "N", "N", "N", "N", "N", "Al", "Al", "Al", "Al", "Al", "Al", "Al", "Al", "N", "N", "N", "N", "N", "N", "N", "N", "Al", "Al", "Al", "Al", "Al", "Al", "Al", "Al", "N", "N", "N", "N", "N", "N", "N", "N", "Al", "Al", "Al", "Al", "Al", "Al", "Al", "Al", "N", "N", "N", "N", "N", "N", "N", "N", "Al", "Al", "Al", "Al", "Al", "Al", "Al", "Al", "N", "N", "N", "N", "N", "N", "N", "N", "Al", "Al", "Al", "Al", "Al", "Al", "Al", "Al", "N", "N", "N", "N", "N", "N", "N", "N", "Al", "Al", "Al", "Al", "Al", "Al", "Al", "Al", "N", "N", "N", "N", "N", "N", "N", "N", "Al", "Al", "Al", "Al", "Al", "Al", "Na", "Na", "Na", "Na", "Na", "Na", "Na", "Na", "Na", "Na", "Na", "Na", "Na", "Na", "Na", "Na"], "cartesian_positions_angstrom": [[1.558, 0.898, -11.899], [3.106, 3.557, -11.918], [1.566, 6.26, -11.937], [6.212, 3.6, -11.909], [4.648, 6.259, -11.939], [4.656, 0.902, -11.902], [3.107, 8.965, -11.933], [1.552, 2.686, -10.29], [3.104, 5.373, -10.304], [3.104, 10.756, -10.297], [-0.002, 5.376, -10.302], [4.656, 2.686, -10.29], [1.552, 8.066, -10.321], [-0.002, -0.004, -10.306], [4.656, 8.066, -10.322], [3.105, 1.789, -9.644], [1.552, 4.481, -9.651], [1.549, 9.855, -9.661], [4.657, 4.481, -9.651], [-0.001, 7.173, -9.671], [4.661, 9.855, -9.662], [-0.001, 1.79, -9.649], [3.105, 7.17, -9.665], [1.553, 4.483, -7.75], [3.106, 1.791, -7.745], [4.658, 4.483, -7.75], [1.552, 9.859, -7.757], [-0.0, 7.173, -7.762], [4.659, 9.859, -7.757], [-0.0, 1.79, -7.748], [3.106, 7.172, -7.76], [-0.0, -0.004, -7.173], [-0.0, 5.381, -7.175], [3.106, 10.755, -7.175], [4.659, 8.067, -7.176], [4.659, 2.689, -7.17], [1.552, 8.067, -7.176], [1.552, 2.689, -7.17], [3.105, 5.38, -7.173], [-0.0, -0.002, -5.27], [3.106, -0.003, -5.271], [1.553, 2.689, -5.268], [6.212, 5.38, -5.271], [4.659, 2.689, -5.268], [3.106, 5.379, -5.27], [1.553, 8.068, -5.272], [4.658, 8.067, -5.272], [4.659, 9.861, -4.684], [1.553, 9.861, -4.684], [6.212, 1.792, -4.683], [4.659, 4.483, -4.684], [3.106, 1.791, -4.684], [1.552, 4.483, -4.684], [6.212, 7.172, -4.684], [3.105, 7.172, -4.684], [4.659, 9.863, -2.781], [1.553, 9.863, -2.781], [6.212, 1.793, -2.781], [4.659, 4.483, -2.781], [3.106, 1.793, -2.781], [1.553, 4.483, -2.781], [6.212, 7.173, -2.781], [3.106, 7.173, -2.781], [0.0, 0.0, -2.193], [3.106, 0.0, -2.193], [1.553, 2.69, -2.193], [6.212, 5.38, -2.193], [4.659, 2.69, -2.193], [3.106, 5.38, -2.193], [1.553, 8.069, -2.193], [4.659, 8.069, -2.193], [0.0, 0.0, -0.294], [3.106, 0.0, -0.294], [1.553, 2.69, -0.294], [6.212, 5.38, -0.294], [4.659, 2.69, -0.294], [3.106, 5.38, -0.294], [1.553, 8.069, -0.294], [4.659, 8.069, -0.294], [4.659, 9.863, 0.294], [1.553, 9.863, 0.294], [6.212, 1.793, 0.294], [4.659, 4.483, 0.294], [3.106, 1.793, 0.294], [1.553, 4.483, 0.294], [6.212, 7.173, 0.294], [3.106, 7.173, 0.294], [4.659, 9.863, 2.193], [1.553, 9.863, 2.193], [6.212, 1.793, 2.193], [4.659, 4.483, 2.193], [3.106, 1.793, 2.193], [1.553, 4.483, 2.193], [6.212, 7.173, 2.193], [3.106, 7.173, 2.193], [0.0, 0.0, 2.781], [3.106, 0.0, 2.781], [1.553, 2.69, 2.781], [6.212, 5.38, 2.781], [4.659, 2.69, 2.781], [3.106, 5.38, 2.781], [1.553, 8.069, 2.781], [4.659, 8.069, 2.781], [-0.003, 0.003, 4.69], [3.109, 0.003, 4.69], [1.553, 2.69, 4.715], [6.216, 5.382, 4.698], [4.659, 2.686, 4.689], [3.102, 5.381, 4.696], [1.552, 8.063, 4.7], [4.659, 8.068, 4.736], [4.659, 9.88, 5.255], [1.553, 9.866, 5.232], [6.203, 1.791, 5.254], [4.658, 4.48, 5.236], [3.114, 1.791, 5.254], [1.552, 4.489, 5.258], [6.223, 7.164, 5.265], [3.094, 7.164, 5.262], [4.659, 4.478, 7.123], [1.555, 9.868, 7.118], [1.553, 4.482, 7.204], [3.096, 7.164, 7.224], [0.01, 7.165, 7.234], [-0.006, 1.793, 7.193], [3.114, 1.794, 7.192], [4.66, 9.883, 7.201], [4.656, 8.083, 7.601], [1.554, 2.682, 7.633], [4.659, 2.734, 7.763], [3.059, 10.75, 7.754], [0.05, 10.748, 7.755], [6.171, 5.332, 7.762], [1.557, 8.137, 7.759], [3.148, 5.336, 7.761], [4.659, 2.666, 9.648], [0.026, 5.391, 9.66], [3.081, 5.389, 9.655], [1.554, 2.676, 9.659], [3.13, 0.017, 9.637], [6.19, 0.014, 9.639], [4.656, 8.083, 9.618], [1.553, 8.038, 9.663], [4.659, 9.904, 9.78], [3.146, 1.772, 9.848], [6.172, 1.77, 9.848], [0.014, 7.161, 9.716], [3.089, 7.157, 9.741], [1.554, 4.505, 9.833], [4.655, 4.476, 11.028], [1.559, 9.884, 10.978], [1.468, 2.857, 13.411], [1.464, 6.485, 12.463], [4.558, 0.91, 14.267], [4.552, 4.323, 15.004], [4.496, 7.858, 14.466], [1.401, 1.665, 16.889], [1.427, 5.987, 15.681], [1.414, 9.666, 14.775], [4.494, 2.982, 18.3], [4.512, 6.705, 18.066], [4.506, 10.304, 17.854], [1.392, 4.697, 18.574], [1.396, 8.622, 18.229], [1.375, 0.909, 21.553]]}, "structure_relaxed_in_r2scan": {"lattice_angstrom": [[6.212, 0.0, 0.0], [0.0, 10.759, 0.0], [1.379, 2.722, 33.529]], "species": ["Na", "Na", "Na", "Na", "Na", "Na", "Na", "N", "N", "N", "N", "N", "N", "N", "N", "Al", "Al", "Al", "Al", "Al", "Al", "Al", "Al", "N", "N", "N", "N", "N", "N", "N", "N", "Al", "Al", "Al", "Al", "Al", "Al", "Al", "Al", "N", "N", "N", "N", "N", "N", "N", "N", "Al", "Al", "Al", "Al", "Al", "Al", "Al", "Al", "N", "N", "N", "N", "N", "N", "N", "N", "Al", "Al", "Al", "Al", "Al", "Al", "Al", "Al", "N", "N", "N", "N", "N", "N", "N", "N", "Al", "Al", "Al", "Al", "Al", "Al", "Al", "Al", "N", "N", "N", "N", "N", "N", "N", "N", "Al", "Al", "Al", "Al", "Al", "Al", "Al", "Al", "N", "N", "N", "N", "N", "N", "N", "N", "Al", "Al", "Al", "Al", "Al", "Al", "Al", "Al", "N", "N", "N", "N", "N", "N", "N", "N", "Al", "Al", "Al", "Al", "Al", "Al", "Al", "Al", "N", "N", "N", "N", "N", "N", "N", "N", "Al", "Al", "Al", "Al", "Al", "Al", "Na", "Na", "Na", "Na", "Na", "Na", "Na", "Na", "Na", "Na", "Na", "Na", "Na", "Na", "Na", "Na"], "cartesian_positions_angstrom": [[1.56, 0.906, -11.934], [3.106, 3.569, -11.964], [1.566, 6.269, -11.965], [6.212, 3.606, -11.94], [4.649, 6.269, -11.966], [4.654, 0.908, -11.935], [3.107, 8.969, -11.97], [1.554, 2.692, -10.281], [3.106, 5.38, -10.294], [3.106, 10.761, -10.287], [0.0, 5.382, -10.289], [4.658, 2.693, -10.281], [1.554, 8.072, -10.307], [0.0, 0.002, -10.295], [4.659, 8.072, -10.307], [3.106, 1.795, -9.649], [1.554, 4.485, -9.655], [1.552, 9.861, -9.664], [4.658, 4.485, -9.655], [0.0, 7.177, -9.67], [4.661, 9.861, -9.664], [0.0, 1.795, -9.653], [3.106, 7.175, -9.666], [1.553, 4.484, -7.75], [3.106, 1.792, -7.746], [4.659, 4.483, -7.75], [1.552, 9.861, -7.756], [-0.0, 7.174, -7.76], [4.66, 9.86, -7.756], [-0.0, 1.792, -7.748], [3.106, 7.173, -7.758], [-0.0, -0.001, -7.175], [-0.0, 5.383, -7.177], [3.106, 10.757, -7.177], [4.659, 8.069, -7.177], [4.659, 2.69, -7.173], [1.553, 8.07, -7.178], [1.553, 2.69, -7.173], [3.106, 5.381, -7.175], [-0.0, -0.0, -5.266], [3.106, 0.0, -5.266], [1.552, 2.691, -5.264], [6.212, 5.381, -5.266], [4.659, 2.692, -5.264], [3.106, 5.382, -5.266], [1.553, 8.07, -5.268], [4.659, 8.07, -5.267], [4.658, 9.863, -4.689], [1.553, 9.862, -4.689], [6.212, 1.793, -4.688], [4.659, 4.484, -4.689], [3.106, 1.794, -4.689], [1.553, 4.484, -4.689], [6.212, 7.173, -4.689], [3.106, 7.174, -4.689], [4.659, 9.863, -2.781], [1.553, 9.863, -2.781], [6.212, 1.793, -2.781], [4.659, 4.483, -2.781], [3.106, 1.793, -2.781], [1.553, 4.483, -2.781], [6.212, 7.173, -2.781], [3.106, 7.173, -2.781], [0.0, 0.0, -2.193], [3.106, 0.0, -2.193], [1.553, 2.69, -2.193], [6.212, 5.38, -2.193], [4.659, 2.69, -2.193], [3.106, 5.38, -2.193], [1.553, 8.069, -2.193], [4.659, 8.069, -2.193], [0.0, 0.0, -0.294], [3.106, 0.0, -0.294], [1.553, 2.69, -0.294], [6.212, 5.38, -0.294], [4.659, 2.69, -0.294], [3.106, 5.38, -0.294], [1.553, 8.069, -0.294], [4.659, 8.069, -0.294], [4.659, 9.863, 0.294], [1.553, 9.863, 0.294], [6.212, 1.793, 0.294], [4.659, 4.483, 0.294], [3.106, 1.793, 0.294], [1.553, 4.483, 0.294], [6.212, 7.173, 0.294], [3.106, 7.173, 0.294], [4.659, 9.863, 2.193], [1.553, 9.863, 2.193], [6.212, 1.793, 2.193], [4.659, 4.483, 2.193], [3.106, 1.793, 2.193], [1.553, 4.483, 2.193], [6.212, 7.173, 2.193], [3.106, 7.173, 2.193], [0.0, 0.0, 2.781], [3.106, 0.0, 2.781], [1.553, 2.69, 2.781], [6.212, 5.38, 2.781], [4.659, 2.69, 2.781], [3.106, 5.38, 2.781], [1.553, 8.069, 2.781], [4.659, 8.069, 2.781], [-0.003, 0.004, 4.684], [3.108, 0.004, 4.684], [1.552, 2.691, 4.697], [6.214, 5.385, 4.689], [4.658, 2.689, 4.683], [3.103, 5.384, 4.687], [1.552, 8.068, 4.691], [4.659, 8.071, 4.71], [4.658, 9.877, 5.268], [1.552, 9.867, 5.254], [6.205, 1.792, 5.268], [4.658, 4.482, 5.256], [3.111, 1.793, 5.268], [1.553, 4.488, 5.267], [6.219, 7.169, 5.275], [3.098, 7.168, 5.271], [4.657, 4.481, 7.138], [1.552, 9.87, 7.136], [1.552, 4.482, 7.181], [3.1, 7.169, 7.199], [0.003, 7.17, 7.21], [-0.005, 1.795, 7.182], [3.108, 1.795, 7.181], [4.657, 9.877, 7.187], [4.653, 8.083, 7.656], [1.552, 2.688, 7.681], [4.657, 2.724, 7.791], [3.07, 10.754, 7.788], [0.034, 10.753, 7.789], [6.183, 5.342, 7.788], [1.556, 8.122, 7.781], [3.132, 5.348, 7.79], [4.657, 2.649, 9.66], [0.043, 5.4, 9.663], [3.059, 5.402, 9.662], [1.551, 2.685, 9.651], [3.139, 0.028, 9.659], [6.175, 0.027, 9.66], [4.654, 8.086, 9.631], [1.553, 8.031, 9.663], [4.656, 9.909, 9.926], [3.135, 1.781, 9.976], [6.178, 1.781, 9.976], [0.016, 7.163, 9.852], [3.086, 7.162, 9.893], [1.552, 4.503, 10.002], [4.653, 4.482, 11.039], [1.551, 9.878, 11.029], [1.468, 2.816, 13.484], [1.496, 6.446, 12.676], [4.565, 0.85, 14.202], [4.566, 4.306, 15.038], [4.551, 7.89, 14.377], [1.401, 1.619, 16.976], [1.442, 6.002, 15.773], [1.442, 9.648, 14.823], [4.5, 2.976, 18.235], [4.517, 6.65, 17.966], [4.515, 10.267, 17.673], [1.396, 4.69, 18.566], [1.404, 8.592, 18.234], [1.381, 0.936, 21.502]]}}, {"contact_face": "(110)", "contact_strains_percent": [2.7, -3.2], "area_angstrom2": 75.2, "formula": "Al79N81Na34", "electron_barrier_eV": 1.8, "hole_barrier_eV": 3.81, "interface_energy_J_per_m2": 1.67, "rough_electron_barrier_at_the_opposite_face_eV": 4.63, "k_mesh": [4, 4, 1], "largest_force_eV_per_angstrom": 0.104, "relaxation_settled": true, "thickest_mixed_layer_angstrom": 0.0, "contact_atoms": 34, "contact_atoms_over_3.6_angstrom_from_the_semiconductors": 24, "structure_from_the_learned_potential": {"lattice_angstrom": [[-1.553, 8.069, 0.0], [-9.318, 0.0, 0.0], [-3.52, -1.202, 38.356]], "species": ["Na", "Na", "Na", "Na", "Na", "Na", "Na", "Na", "N", "N", "N", "N", "N", "N", "N", "N", "N", "Al", "Al", "Al", "Al", "Al", "Al", "Al", "Al", "Al", "N", "N", "N", "N", "N", "N", "N", "N", "N", "Al", "Al", "Al", "Al", "Al", "Al", "Al", "Al", "Al", "N", "N", "N", "N", "N", "N", "N", "N", "N", "Al", "Al", "Al", "Al", "Al", "Al", "Al", "Al", "Al", "N", "N", "N", "N", "N", "N", "N", "N", "N", "Al", "Al", "Al", "Al", "Al", "Al", "Al", "Al", "Al", "N", "N", "N", "N", "N", "N", "N", "N", "N", "Al", "Al", "Al", "Al", "Al", "Al", "Al", "Al", "Al", "N", "N", "N", "N", "N", "N", "N", "N", "N", "Al", "Al", "Al", "Al", "Al", "Al", "Al", "Al", "Al", "N", "N", "N", "N", "N", "N", "N", "N", "N", "Al", "Al", "Al", "Al", "Al", "Al", "Al", "Al", "Al", "N", "N", "N", "N", "N", "N", "N", "N", "N", "Al", "Al", "Al", "Al", "Al", "Al", "Al", "Al", "Al", "N", "N", "N", "N", "N", "N", "N", "N", "N", "Al", "Al", "Al", "Al", "Al", "Al", "Al", "Na", "Na", "Na", "Na", "Na", "Na", "Na", "Na", "Na", "Na", "Na", "Na", "Na", "Na", "Na", "Na", "Na", "Na", "Na", "Na", "Na", "Na", "Na", "Na", "Na", "Na"], "cartesian_positions_angstrom": [[-1.541, 0.899, -11.926], [-3.119, 3.572, -11.917], [-1.45, 6.244, -11.909], [-7.7, 0.794, -11.902], [-4.766, 6.279, -11.91], [-6.262, 3.686, -11.895], [-9.239, 3.673, -11.895], [-4.743, 0.811, -11.896], [-10.866, 8.061, -10.307], [-3.107, 5.369, -10.305], [-4.667, 8.06, -10.308], [-1.556, 2.681, -10.303], [-4.66, 2.688, -10.299], [-7.764, 2.697, -10.3], [-6.192, 5.365, -10.232], [-9.342, 5.362, -10.233], [-6.215, 0.026, -10.226], [-3.106, 7.164, -9.673], [-9.294, 7.153, -9.667], [-9.311, 1.789, -9.669], [-6.24, 7.155, -9.667], [-3.112, 1.779, -9.665], [-7.766, 4.512, -9.663], [-4.652, 4.477, -9.639], [-6.216, 1.808, -9.64], [-1.561, 4.47, -9.641], [-3.106, 7.169, -7.757], [-9.318, 1.792, -7.755], [-3.107, 1.787, -7.753], [-9.321, 7.172, -7.743], [-7.766, 4.482, -7.74], [-6.211, 7.172, -7.742], [-4.648, 4.477, -7.732], [-1.563, 4.474, -7.734], [-6.212, 1.806, -7.732], [-6.213, 0.002, -7.187], [-6.211, 5.377, -7.184], [-9.321, 5.378, -7.184], [-9.317, -0.002, -7.183], [-4.66, 8.063, -7.181], [-1.555, 2.682, -7.175], [-7.768, 2.694, -7.174], [-3.105, 5.38, -7.168], [-4.655, 2.687, -7.167], [-7.765, 8.069, -5.27], [-7.768, 2.688, -5.264], [-9.32, 5.378, -5.269], [-4.658, 8.068, -5.269], [-4.656, 2.687, -5.261], [-6.211, 5.378, -5.269], [-0.002, -0.001, -5.27], [-1.554, 2.686, -5.266], [-3.105, 5.381, -5.261], [-9.318, 7.172, -4.692], [-9.318, 1.791, -4.687], [-1.552, 4.481, -4.688], [-6.213, 7.171, -4.692], [-6.213, 1.791, -4.689], [-7.766, 4.483, -4.69], [-3.106, 7.173, -4.686], [-3.105, 1.79, -4.685], [-4.66, 4.482, -4.687], [-9.318, 7.173, -2.781], [-9.318, 1.793, -2.781], [-1.553, 4.483, -2.781], [-6.212, 7.173, -2.781], [-6.212, 1.793, -2.781], [-7.765, 4.483, -2.781], [-3.106, 7.173, -2.781], [-3.106, 1.793, -2.781], [-4.659, 4.483, -2.781], [-7.765, 8.069, -2.193], [-7.765, 2.69, -2.193], [-9.318, 5.38, -2.193], [-4.659, 8.069, -2.193], [-4.659, 2.69, -2.193], [-6.212, 5.38, -2.193], [0.0, 0.0, -2.193], [-1.553, 2.69, -2.193], [-3.106, 5.38, -2.193], [-7.765, 8.069, -0.294], [-7.765, 2.69, -0.294], [-9.318, 5.38, -0.294], [-4.659, 8.069, -0.294], [-4.659, 2.69, -0.294], [-6.212, 5.38, -0.294], [0.0, 0.0, -0.294], [-1.553, 2.69, -0.294], [-3.106, 5.38, -0.294], [-9.318, 7.173, 0.294], [-9.318, 1.793, 0.294], [-1.553, 4.483, 0.294], [-6.212, 7.173, 0.294], [-6.212, 1.793, 0.294], [-7.765, 4.483, 0.294], [-3.106, 7.173, 0.294], [-3.106, 1.793, 0.294], [-4.659, 4.483, 0.294], [-9.318, 7.173, 2.193], [-9.318, 1.793, 2.193], [-1.553, 4.483, 2.193], [-6.212, 7.173, 2.193], [-6.212, 1.793, 2.193], [-7.765, 4.483, 2.193], [-3.106, 7.173, 2.193], [-3.106, 1.793, 2.193], [-4.659, 4.483, 2.193], [-7.765, 8.069, 2.781], [-7.765, 2.69, 2.781], [-9.318, 5.38, 2.781], [-4.659, 8.069, 2.781], [-4.659, 2.69, 2.781], [-6.212, 5.38, 2.781], [0.0, 0.0, 2.781], [-1.553, 2.69, 2.781], [-3.106, 5.38, 2.781], [-7.76, 8.072, 4.706], [-7.763, 2.688, 4.693], [-9.319, 5.375, 4.685], [-4.657, 8.066, 4.702], [-4.663, 2.69, 4.693], [-6.213, 5.383, 4.698], [-0.004, 0.001, 4.704], [-1.55, 2.693, 4.688], [-3.104, 5.379, 4.729], [-9.317, 7.163, 5.231], [-9.317, 1.803, 5.255], [-1.537, 4.475, 5.267], [-6.208, 7.17, 5.263], [-6.215, 1.801, 5.265], [-7.769, 4.481, 5.255], [-3.108, 7.181, 5.258], [-3.104, 1.8, 5.242], [-4.672, 4.475, 5.255], [-9.313, 7.162, 7.143], [-3.097, 1.804, 7.136], [-7.777, 4.483, 7.154], [-3.1, 7.184, 7.236], [-9.321, 1.8, 7.174], [-6.215, 1.8, 7.209], [-4.671, 4.47, 7.19], [-1.53, 4.475, 7.21], [-6.214, 7.172, 7.207], [-3.105, 5.357, 7.626], [-7.788, 8.061, 7.653], [-10.827, 8.083, 7.667], [-4.62, 2.666, 7.754], [-1.57, 2.661, 7.772], [-6.254, 5.348, 7.76], [-7.787, 2.729, 7.781], [-3.119, 0.061, 7.75], [-9.275, 5.392, 7.793], [-4.719, 2.722, 9.644], [-6.172, 5.415, 9.644], [-1.567, 8.069, 9.666], [-7.777, 2.551, 9.661], [-1.474, 2.739, 9.663], [-4.65, 8.024, 9.639], [-9.402, 5.507, 9.67], [-3.106, 5.342, 9.649], [-7.76, 8.049, 9.665], [-6.178, 7.16, 9.826], [-4.698, 4.475, 9.854], [-1.513, 4.492, 9.855], [-6.205, 1.794, 9.836], [-9.332, 1.799, 9.986], [-3.13, 7.152, 9.761], [-9.329, 7.205, 10.172], [-7.784, 4.45, 10.888], [-3.104, 1.811, 10.931], [-2.138, 7.135, 13.602], [-7.365, 1.524, 13.538], [-1.205, 3.117, 13.848], [-4.78, 4.326, 13.993], [-8.156, 5.993, 13.998], [-3.908, 0.369, 14.217], [-4.327, 2.451, 17.026], [-7.738, 3.668, 16.737], [-1.767, 5.156, 16.854], [-5.173, 6.354, 17.023], [-8.493, 7.877, 16.925], [-1.022, 0.995, 16.89], [-4.818, 4.393, 19.988], [-8.155, 5.732, 19.805], [-2.211, 7.042, 20.006], [-4.03, 0.378, 19.923], [-7.426, 1.733, 19.877], [-1.461, 3.108, 19.951], [-5.318, 6.439, 22.925], [-8.652, 7.731, 22.9], [-1.168, 1.05, 22.974], [-4.585, 2.35, 22.954], [-7.89, 3.728, 22.891], [-1.964, 5.056, 23.392]]}, "structure_relaxed_in_r2scan": {"lattice_angstrom": [[-1.553, 8.069, 0.0], [-9.318, 0.0, 0.0], [-3.477, -1.188, 38.295]], "species": ["Na", "Na", "Na", "Na", "Na", "Na", "Na", "Na", "N", "N", "N", "N", "N", "N", "N", "N", "N", "Al", "Al", "Al", "Al", "Al", "Al", "Al", "Al", "Al", "N", "N", "N", "N", "N", "N", "N", "N", "N", "Al", "Al", "Al", "Al", "Al", "Al", "Al", "Al", "Al", "N", "N", "N", "N", "N", "N", "N", "N", "N", "Al", "Al", "Al", "Al", "Al", "Al", "Al", "Al", "Al", "N", "N", "N", "N", "N", "N", "N", "N", "N", "Al", "Al", "Al", "Al", "Al", "Al", "Al", "Al", "Al", "N", "N", "N", "N", "N", "N", "N", "N", "N", "Al", "Al", "Al", "Al", "Al", "Al", "Al", "Al", "Al", "N", "N", "N", "N", "N", "N", "N", "N", "N", "Al", "Al", "Al", "Al", "Al", "Al", "Al", "Al", "Al", "N", "N", "N", "N", "N", "N", "N", "N", "N", "Al", "Al", "Al", "Al", "Al", "Al", "Al", "Al", "Al", "N", "N", "N", "N", "N", "N", "N", "N", "N", "Al", "Al", "Al", "Al", "Al", "Al", "Al", "Al", "Al", "N", "N", "N", "N", "N", "N", "N", "N", "N", "Al", "Al", "Al", "Al", "Al", "Al", "Al", "Na", "Na", "Na", "Na", "Na", "Na", "Na", "Na", "Na", "Na", "Na", "Na", "Na", "Na", "Na", "Na", "Na", "Na", "Na", "Na", "Na", "Na", "Na", "Na", "Na", "Na"], "cartesian_positions_angstrom": [[-1.537, 0.905, -11.936], [-3.112, 3.579, -11.928], [-1.451, 6.25, -11.916], [-7.706, 0.805, -11.915], [-4.756, 6.283, -11.916], [-6.259, 3.687, -11.906], [-9.245, 3.677, -11.904], [-4.739, 0.818, -11.905], [-10.863, 8.066, -10.3], [-3.104, 5.375, -10.296], [-4.664, 8.064, -10.303], [-1.553, 2.685, -10.294], [-4.658, 2.693, -10.294], [-7.761, 2.704, -10.294], [-6.191, 5.371, -10.232], [-9.337, 5.369, -10.229], [-6.213, 0.028, -10.228], [-3.103, 7.168, -9.668], [-9.292, 7.158, -9.662], [-9.309, 1.795, -9.664], [-6.239, 7.159, -9.662], [-3.11, 1.785, -9.661], [-7.765, 4.518, -9.658], [-4.65, 4.482, -9.637], [-6.214, 1.811, -9.638], [-1.557, 4.477, -9.637], [-3.105, 7.172, -7.757], [-9.317, 1.793, -7.755], [-3.107, 1.788, -7.754], [-9.32, 7.175, -7.744], [-7.765, 4.483, -7.74], [-6.21, 7.174, -7.744], [-4.649, 4.479, -7.734], [-1.562, 4.476, -7.734], [-6.211, 1.807, -7.734], [-6.212, 0.003, -7.182], [-6.211, 5.379, -7.179], [-9.319, 5.38, -7.18], [-9.316, -0.001, -7.178], [-4.66, 8.065, -7.176], [-1.554, 2.684, -7.172], [-7.767, 2.696, -7.169], [-3.104, 5.382, -7.165], [-4.655, 2.689, -7.164], [-7.765, 8.071, -5.263], [-7.767, 2.69, -5.258], [-9.319, 5.38, -5.262], [-4.657, 8.069, -5.263], [-4.656, 2.689, -5.256], [-6.211, 5.379, -5.261], [-0.002, 0.001, -5.264], [-1.554, 2.687, -5.261], [-3.106, 5.382, -5.257], [-9.317, 7.173, -4.696], [-9.318, 1.792, -4.69], [-1.552, 4.483, -4.693], [-6.213, 7.173, -4.695], [-6.212, 1.793, -4.692], [-7.765, 4.485, -4.694], [-3.105, 7.174, -4.69], [-3.105, 1.791, -4.689], [-4.659, 4.484, -4.691], [-9.318, 7.173, -2.781], [-9.318, 1.793, -2.781], [-1.553, 4.483, -2.781], [-6.212, 7.173, -2.781], [-6.212, 1.793, -2.781], [-7.765, 4.483, -2.781], [-3.106, 7.173, -2.781], [-3.106, 1.793, -2.781], [-4.659, 4.483, -2.781], [-7.765, 8.069, -2.193], [-7.765, 2.69, -2.193], [-9.318, 5.38, -2.193], [-4.659, 8.069, -2.193], [-4.659, 2.69, -2.193], [-6.212, 5.38, -2.193], [0.0, 0.0, -2.193], [-1.553, 2.69, -2.193], [-3.106, 5.38, -2.193], [-7.765, 8.069, -0.294], [-7.765, 2.69, -0.294], [-9.318, 5.38, -0.294], [-4.659, 8.069, -0.294], [-4.659, 2.69, -0.294], [-6.212, 5.38, -0.294], [0.0, 0.0, -0.294], [-1.553, 2.69, -0.294], [-3.106, 5.38, -0.294], [-9.318, 7.173, 0.294], [-9.318, 1.793, 0.294], [-1.553, 4.483, 0.294], [-6.212, 7.173, 0.294], [-6.212, 1.793, 0.294], [-7.765, 4.483, 0.294], [-3.106, 7.173, 0.294], [-3.106, 1.793, 0.294], [-4.659, 4.483, 0.294], [-9.318, 7.173, 2.193], [-9.318, 1.793, 2.193], [-1.553, 4.483, 2.193], [-6.212, 7.173, 2.193], [-6.212, 1.793, 2.193], [-7.765, 4.483, 2.193], [-3.106, 7.173, 2.193], [-3.106, 1.793, 2.193], [-4.659, 4.483, 2.193], [-7.765, 8.069, 2.781], [-7.765, 2.69, 2.781], [-9.318, 5.38, 2.781], [-4.659, 8.069, 2.781], [-4.659, 2.69, 2.781], [-6.212, 5.38, 2.781], [0.0, 0.0, 2.781], [-1.553, 2.69, 2.781], [-3.106, 5.38, 2.781], [-7.761, 8.072, 4.698], [-7.764, 2.688, 4.691], [-9.32, 5.376, 4.684], [-4.661, 8.067, 4.693], [-4.663, 2.69, 4.691], [-6.214, 5.379, 4.695], [-0.004, 0.002, 4.694], [-1.552, 2.692, 4.686], [-3.105, 5.377, 4.71], [-9.318, 7.166, 5.241], [-9.32, 1.8, 5.264], [-1.543, 4.477, 5.273], [-6.21, 7.169, 5.269], [-6.215, 1.799, 5.27], [-7.771, 4.481, 5.266], [-3.11, 7.178, 5.257], [-3.104, 1.796, 5.254], [-4.667, 4.477, 5.264], [-9.32, 7.17, 7.14], [-3.101, 1.794, 7.145], [-7.779, 4.48, 7.163], [-3.106, 7.177, 7.189], [-9.326, 1.791, 7.17], [-6.215, 1.794, 7.194], [-4.666, 4.474, 7.183], [-1.544, 4.478, 7.195], [-6.216, 7.172, 7.192], [-3.108, 5.372, 7.674], [-7.787, 8.058, 7.688], [-10.851, 8.07, 7.702], [-4.629, 2.668, 7.764], [-1.571, 2.668, 7.786], [-6.248, 5.353, 7.776], [-7.787, 2.714, 7.792], [-3.108, 0.037, 7.772], [-9.289, 5.396, 7.801], [-4.734, 2.728, 9.636], [-6.159, 5.416, 9.647], [-1.584, 8.059, 9.649], [-7.779, 2.523, 9.654], [-1.46, 2.751, 9.658], [-4.649, 7.998, 9.644], [-9.417, 5.518, 9.654], [-3.107, 5.352, 9.657], [-7.764, 8.042, 9.655], [-6.187, 7.157, 9.922], [-4.693, 4.473, 9.929], [-1.512, 4.499, 9.936], [-6.205, 1.783, 9.913], [-9.337, 1.782, 10.051], [-3.13, 7.157, 9.963], [-9.344, 7.205, 10.254], [-7.796, 4.444, 10.876], [-3.106, 1.811, 10.938], [-2.127, 7.124, 13.453], [-7.32, 1.541, 13.422], [-1.215, 3.118, 13.813], [-4.757, 4.382, 13.885], [-8.15, 6.029, 13.847], [-3.883, 0.323, 14.099], [-4.312, 2.457, 16.977], [-7.728, 3.684, 16.683], [-1.755, 5.175, 16.842], [-5.16, 6.365, 16.993], [-8.465, 7.881, 16.885], [-1.018, 0.986, 16.896], [-4.81, 4.397, 19.964], [-8.142, 5.734, 19.766], [-2.211, 7.041, 19.995], [-4.022, 0.387, 19.894], [-7.417, 1.75, 19.832], [-1.464, 3.121, 19.93], [-5.302, 6.434, 22.944], [-8.65, 7.742, 22.88], [-1.165, 1.059, 22.973], [-4.558, 2.359, 22.964], [-7.872, 3.74, 22.907], [-1.958, 5.057, 23.41]]}}], "notes_on_the_results": {"known_limit": "This design's search didn't favour stoichiometric faces.", "notes": ["the chemical potentials given are in the middle of the range that the two crystals allow; the search could add or remove atoms at those, as if from a reservoir, and the interface energy includes what that gained; had the two crystals been their only source, with pure elements left over, the same cells would give about 2.0 J/m², or less if those elements reacted in turn"]}, "run_times": ["structure search with the learned potential PET-MAD, 3 runs (164 to 194 atoms): 532 to 674 s each on 16 vCPUs (AMD EPYC, Intel Xeon).", "r²SCAN relaxation in our DFT code, 3 runs (164 to 194 atoms): 82 to 115 s each on 16 vCPUs (AMD EPYC).", "r²SCAN single point in our DFT code (164 atoms): 217 s on 16 vCPUs (AMD EPYC).", "r²SCAN single point in our DFT code, 2 runs (165 to 194 atoms): 114 to 145 s each on 16 vCPUs (AMD EPYC, Intel Xeon)."]}